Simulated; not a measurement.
{"material": "amorphous As₃₀Te₅₉Se₁₁", "nominal_atomic_percent": {"As": 30.0, "Se": 11.0, "Te": 59.0}, "how_its_cells_were_made": "A learned potential (a NEP) cooled 6 melts of about 100 atoms (starting temperature 1200 K) at 0.7 K/ps, under 0.3 GPa, and another, PET-MAD, annealed them. VASP, in r²SCAN+rVV10 without spin, then relaxed each glass's atoms and volume at 0 K. The melts were cooled under a load, which was chosen to bring six trial glasses near their measured densities. So fast a quench leaves more disorder than a real glass has, and the composition may really crystallise or unmix.", "cell": "Number 4 of 6. One cell's values scatter about the glass's.", "atoms_in_the_cell": {"As": 30, "Se": 11, "Te": 59}, "structure": {"method": "A learned potential's quench, last relaxed in r²SCAN+rVV10 by our DFT code.", "cubic_cell_side_angstrom": 14.91, "positions_angstrom": {"As": [[12.6, 11.21, 6.41], [8.61, 3.11, 13.41], [6.39, 8.23, 11.04], [11.07, 7.42, 6.54], [14.49, 0.17, 0.79], [4.66, 0.31, 9.94], [11.45, 5.77, 4.69], [3.29, 12.04, 7.96], [4.72, 0.06, 13.55], [3.58, 13.79, 11.68], [10.98, 2.31, 13.23], [10.01, 0.33, 11.86], [13.21, 14.21, 8.28], [12.92, 5.95, 11.66], [11.31, 12.6, 8.08], [2.8, 5.61, 12.69], [6.99, 5.94, 13.7], [6.65, 12.73, 1.28], [8.47, 11.89, 6.84], [3.28, 2.65, 3.1], [4.55, 10.4, 3.77], [3.57, 6.83, 6.29], [13.64, 5.33, 13.97], [4.38, 7.36, 9.85], [1.71, 3.73, 9.76], [8.17, 4.31, 1.95], [11.62, 11.33, 10.17], [5.09, 13.48, 5.97], [0.81, 1.85, 6.94], [7.99, 1.18, 8.44]], "Se": [[4.89, 11.26, 9.46], [7.79, 1.17, 12.12], [12.47, 13.96, 1.28], [14.6, 2.67, 9.09], [6.37, 5.69, 1.19], [5.23, 7.93, 7.68], [5.45, 7.75, 13.24], [6.71, 11.95, 5.1], [10.18, 6.16, 8.33], [2.95, 14.52, 8.38], [7.73, 2.27, 0.62]], "Te": [[8.26, 9.69, 8.24], [2.83, 14.65, 0.43], [9.79, 7.09, 3.12], [11.24, 7.99, 11.76], [5.71, 4.17, 10.23], [0.64, 3.97, 12.69], [4.67, 3.59, 12.74], [12.25, 12.96, 4.49], [11.47, 2.62, 2.5], [12.83, 13.25, 11.97], [7.77, 5.98, 10.71], [1.43, 0.3, 10.92], [2.99, 11.19, 0.06], [1.85, 4.67, 4.13], [10.35, 5.04, 0.45], [3.55, 12.98, 3.87], [9.19, 7.4, 14.3], [2.01, 0.76, 4.29], [1.09, 10.81, 8.89], [0.23, 11.29, 3.29], [6.77, 13.83, 9.16], [14.62, 7.77, 5.68], [11.31, 3.89, 11.15], [2.67, 6.14, 0.31], [9.24, 12.36, 0.95], [12.35, 9.07, 14.85], [9.16, 10.75, 13.59], [14.1, 2.66, 1.46], [9.92, 10.71, 4.93], [0.23, 11.6, 14.83], [0.03, 12.63, 6.93], [12.52, 8.96, 9.34], [0.01, 7.55, 14.67], [6.03, 12.69, 13.65], [3.02, 3.13, 7.49], [12.97, 9.32, 2.68], [2.17, 9.0, 5.7], [10.19, 0.47, 1.15], [12.5, 0.44, 6.02], [2.41, 2.55, 0.55], [9.04, 11.08, 10.72], [2.35, 9.59, 2.43], [12.83, 5.9, 8.29], [14.71, 7.06, 2.89], [8.67, 0.45, 5.98], [10.49, 1.01, 9.32], [5.85, 4.28, 4.87], [7.89, 4.91, 6.72], [8.56, 8.24, 5.39], [14.55, 3.52, 5.23], [14.31, 0.62, 12.99], [6.15, 0.86, 5.02], [3.12, 9.54, 10.81], [10.0, 3.7, 5.39], [0.07, 11.52, 12.03], [5.04, 6.82, 4.1], [6.11, 10.17, 1.69], [0.81, 7.68, 11.21], [1.16, 6.24, 8.88]]}}, "density": {"method": "The volume that VASP's r²SCAN+rVV10 gave after the learned potential's quench.", "known_error": "It was about 4% under the measured density in 32 chalcogenide glasses and films.", "g_per_cm3": 5.33}, "thermal_conductivity": {"method": "Calculated by the harmonic theory of Allen and Feldman, in r²SCAN+rVV10 without spin, by our plane-wave PAW DFT code. That relaxed the cell's atoms again at its volume, to 0.003 eV/Å, and found its force constants by perturbation theory, at 300 eV and Γ. They were interpolated to 4×4×4 wavevectors. The long-ranged forces of the Born charges are left out in this cell, where the filled and empty levels at that k-point, which may be a defect's, lie within 0.5 eV, and the levels there are smeared by 0.05 eV. A mode's diffusivity sums its couplings to the others by the heat flux, and we gave that sum's delta function a Gaussian's standard deviation of 0.3 meV, which is four spacings of the lower half of the modes. The modes have Bose–Einstein statistics, and the structure is frozen at every temperature. Anharmonicity, the long free paths of sound waves, any electrons' heat and a film's interfaces are left out.", "known_error": "It usually reads low, and it failed its check on changes. For about 35 chalcogenide glasses and films at room temperature, it gave a median of about 0.75 of the measured value, and 0.6 to 1.15 for eight in ten. Most bulk selenides read about 0.7, as did Ge₂Sb₂Te₅, the best-measured film, while one laboratory's films and two Te-rich glasses mostly read high. It followed the changes among bulk Ge–Ga–Se glasses, but among like tellurides it did worse than assuming none. Other temperatures are unchecked, and many such glasses soften or crystallise below 600 K.", "cautions": ["Some of these results are doubtful; see the notes after them."], "at_300_k_w_per_m_k": 0.136, "along_x_y_and_z_at_300_k_w_per_m_k": [0.138, 0.129, 0.143], "by_temperature_w_per_m_k": {"100 K": 0.129, "150 K": 0.133, "200 K": 0.135, "250 K": 0.136, "300 K": 0.136, "400 K": 0.137, "500 K": 0.137, "600 K": 0.137}, "notes_on_the_results": {"cautions": ["In this cell, some interpolated modes away from Γ are imaginary, and are left out."]}}, "run_times": ["r²SCAN+rVV10 relaxation, perturbation theory and Allen–Feldman sums in our DFT code (100 atoms): 2,884 s on 16 vCPUs (AMD EPYC)."]}